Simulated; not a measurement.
{"formula": "BaSbAsO6", "space_group": "P312", "property": "band gap under pressure", "method": {"name": "r²SCAN, from cells of slightly less and more volume with the shape and atoms relaxed, at 0 K", "program": "dft", "known_error": "In our tests of r²SCAN on nine mostly stiff crystals without moments, the gap's dE/d ln V was on average 1.0 eV from the measured one and its dE/dP 7 meV per GPa, though a soft crystal's error per GPa can be many times that."}, "notes": ["The slopes leave out spin–orbit coupling, which can change them.", "The remaining notes are on the crystal's structure and ground state.", "The gap in r²SCAN is typically 20 to 30% too narrow, by our tests."], "structure": {"cell": {"a": 5.118, "c": 5.831}, "sites": [["Ba", "1a", 0, 0, 0], ["Sb", "1d", "1/3", "2/3", 0.5], ["As", "1f", "2/3", "1/3", 0.5], ["O", "6l", 0.3955, 0.0203, 0.3153]], "relaxed_in": "r²SCAN", "starting_structure": "a calculated one from the Alexandria database"}, "values": {"gap_slope_with_pressure_meV_per_GPa": 55.7, "gap_slope_with_log_volume_eV": -5.58, "least_direct_gap_slope_with_log_volume_eV": -5.92, "hydrostatic_bulk_modulus_GPa": 100}, "ground_state": {"method": "r²SCAN", "program": "dft", "energy_above_hull_meV_per_atom": 17, "band_gap_eV": 3.9, "band_gap_with_spin_orbit_eV": 3.89, "magnetic_order": "none"}, "notes_on_the_results": {"notes": ["With 2% less and more volume (steps of 0.02 in ln V), and the shape and atoms relaxed, the pressure changes by +2.10 and −1.91 GPa, which is a bulk modulus of 100 GPa. Each 1% of volume changes a by 0.21% and c by 0.59%.", "The r²SCAN gap changes by +111 meV when squeezed and by −112 meV when stretched, so dE/d ln V is −5.58 eV and dE/dP is 55.7 meV per GPa.", "The least direct gap changes by +118 meV when squeezed and by −119 meV when stretched, so its dE/d ln V is −5.92 eV and its dE/dP is 59.1 meV per GPa."]}, "run_times": {"this_property": ["r²SCAN relaxation in a fixed cell, 5 runs (9 atoms, 448 k-points): from 10 s (2 steps) to 16 s (4 steps) on 16 vCPUs (AMD EPYC), summing to 62 s.", "r²SCAN single point with band energies, 3 runs (9 atoms, 81 k-points, bands at 40 k-points): 11 to 12 s each on 4 vCPUs (AMD EPYC), summing to 35 s.", "Together these used 19 vCPU-minutes."]}}